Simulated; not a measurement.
{"formula": "In2SnO5", "space_group": "Cmcm", "property": "electric field gradients and quadrupole couplings", "method": {"name": "r²SCAN", "program": "dft", "known_error": "In our tests on 74 crystals, 83 quadrupole couplings of various elements lay typically 10% from the measured ones, and within 25% four times in five, though small ones can be far off."}, "notes": ["The gradients are for atoms at rest. Vzz is the tensor's principal value of largest size. A coupling is the size of eQVzz/h, for the isotope's tabulated quadrupole moment Q (Stone, IAEA, INDC(NDS)-0833, 2021). A site's number counts its element's sites in the structure's order.", "Spin–orbit coupling is left out, which can move the gradients at and beside Sn and In. In our tests it moved some heavy elements' by next to nothing, and Bi's in Bi₂Se₃ by over half.", "The remaining notes are on the crystal's structure and ground state.", "The gap of an oxide of Zn, Cd, In or tetravalent Sn in r²SCAN is often half the real one."], "caution": "Some of these results are doubtful; see the notes after them.", "values": {"sites": {"Sn": {"Vzz_1e21_V_per_m2": 10.1, "asymmetry": 0.44}, "In": {"Vzz_1e21_V_per_m2": 4.76, "asymmetry": 0.03, "Vzz_axis": "at 50° to its shortest bond (to O)", "isotope": "115In", "quadrupole_coupling_size_MHz": 88.9, "highest_NQR_line_MHz": 14.8}, "O1": {"Vzz_1e21_V_per_m2": 4.35, "asymmetry": 0.23, "isotope": "17O", "quadrupole_coupling_size_MHz": 2.69, "highest_NQR_line_MHz": 0.799}, "O2": {"Vzz_1e21_V_per_m2": -7.51, "asymmetry": 0.9, "isotope": "17O", "quadrupole_coupling_size_MHz": 4.65, "highest_NQR_line_MHz": 1.25}, "O3": {"Vzz_1e21_V_per_m2": -3.93, "asymmetry": 0.21, "isotope": "17O", "quadrupole_coupling_size_MHz": 2.43, "highest_NQR_line_MHz": 0.724}}}, "structure": {"cell": {"a": 4.019, "b": 10.726, "c": 10.5}, "sites": [["Sn", "4c", 0, 0.182, 0.25], ["In", "8f", 0, 0.1379, 0.5668], ["O", "4c", 0, 0.7451, 0.25], ["O", "8f", 0, 0.0503, 0.1158], ["O", "8f", 0, 0.2995, 0.0866]], "relaxed_in": "r²SCAN", "starting_structure": "a guess, made by putting other elements into a known structure and scaling its cell"}, "ground_state": {"method": "r²SCAN", "program": "dft", "energy_above_hull_meV_per_atom": 58, "magnetic_order": "none"}, "notes_on_the_results": {"notes": ["Among the atoms of In, Vzz lies along 2 different directions.", "By Löwdin's projections, In's p orbital along the axis of Vzz holds 0.37 electrons, and the two across it 0.38 each on average. These counts move charge from anions to cations, so they compare only between sites with like neighbours, and to about 0.03 electron. In our tests an imbalance of under 0.2 electron followed the gradient poorly.", "Where the asymmetry is near 1, Vzz's sign and axis say little."]}, "run_times": {"this_property": ["r²SCAN single point with electric field gradients (16 atoms, 180 k-points): 11 s on 4 vCPUs (AMD EPYC).", "r²SCAN single point (16 atoms, 180 k-points): 17 s on 4 vCPUs (AMD EPYC).", "Together these used 1.9 vCPU-minutes."]}}